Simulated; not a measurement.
{"formula": "Ba3Ga2N4", "space_group": "Pnna", "property": "elastic stiffness", "method": {"name": "r²SCAN, from the stresses under strains of about 1% with the atoms relaxed, at 0 K", "program": "dft", "known_error": "In our tests of r²SCAN on semiconductors and insulators without moments, the bulk modulus was typically 6% from the measured one (167 crystals), and the shear modulus 4%, mostly too high (57)."}, "notes": ["The constants are the independent ones, in Voigt's notation, with x along a and y in the plane of a and b.", "The first three moduli are a polycrystal's, as Hill's means of Reuss's and Voigt's bounds, and they give the sound speeds and the Debye temperature. The hydrostatic bulk modulus is a single crystal's, in the limit of zero pressure. The minimum conductivity is Cahill's estimate of what vibrations alone would carry in the same solid fully disordered, at high temperature, and isn't the crystal's.", "An elastically stable crystal can still have unstable vibrations.", "The remaining notes are on the crystal's structure and ground state.", "The gap in r²SCAN is typically 20 to 30% too narrow, by our tests."], "structure": {"cell": {"a": 6.209, "b": 10.491, "c": 10.063}, "sites": [["Ba", "4c", 0.25, 0, 0.094], ["Ba", "8e", 0.1103, 0.1557, 0.413], ["Ga", "4c", 0.25, 0, 0.7701], ["Ga", "4d", 0.6638, 0.25, 0.25], ["N", "8e", 0.0217, 0.0963, 0.6716], ["N", "8e", 0.1406, 0.647, 0.6282]], "relaxed_in": "r²SCAN", "starting_structure": "a measured one from the Crystallography Open Database"}, "values": {"bulk_modulus_GPa": 79.7, "shear_modulus_GPa": 31.8, "young_modulus_GPa": 84.1, "poisson_ratio": 0.32, "elastically_stable": true, "elastic_constants_GPa": {"C11": 134, "C12": 53.5, "C13": 67.3, "C22": 169, "C23": 29.5, "C33": 120, "C44": 25.3, "C55": 29.5, "C66": 22.9}, "density_g_per_cm3": 6.16, "hydrostatic_bulk_modulus_GPa": 79.0, "bulk_modulus_bounds_GPa": [79.0, 80.5], "shear_modulus_bounds_GPa": [29.8, 33.8], "universal_anisotropy_index": 0.69, "bulk_over_shear_modulus": 2.51, "young_moduli_along_x_y_z_GPa": [88.2, 148, 86.5], "linear_compressibilities_along_x_y_z_per_TPa": [3.04, 3.97, 5.64], "longitudinal_sound_speed_km_per_s": 4.45, "transverse_sound_speed_km_per_s": 2.27, "mean_sound_speed_km_per_s": 2.55, "debye_temperature_K": 288, "minimum_lattice_thermal_conductivity_W_per_m_K": 0.72}, "measured": ["Measured: density 6.148 g/cm³ (orthorhombic, calculated from X-ray cell)."], "ground_state": {"method": "r²SCAN", "program": "dft", "energy_above_hull_meV_per_atom": 0, "magnetic_order": "none"}, "run_times": {"this_property": ["r²SCAN relaxation in a fixed cell for the elastic constants, 7 runs (36 atoms, 45 k-points): from 22 s (3 steps) to 58 s (5 steps) on 16 vCPUs (AMD EPYC), summing to 4.3 min."]}}